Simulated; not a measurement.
{"formula": "PaHSe2", "space_group": "R3m", "property": "refractive index and optical absorption", "method": {"name": "r²SCAN+rVV10 by independent particles, moved to HSE06's gap, without excitons, local fields, phonons or spin–orbit coupling", "program": "dft", "known_error": "In our tests on 54 crystals with direct gaps over 1.2 eV, it missed the refractive index measured below the gap by 3% on average, while Abbe numbers were about a quarter too high, and absorption near the edge was often only half the measured."}, "notes": ["Local fields would lower the index and the absorption most for light polarised perpendicular to its layers. In our tests on four layered semiconductors, that index less the one within the layers was 0.2 to 0.6 too high, so a large birefringence may be half the real one, and a small one many times too small or of the wrong sign. If p, d or f levels of Pa form a band edge, spin–orbit coupling mixes them, which can brighten a weak or forbidden transition, though not one that parity forbids, and can shrink the spread between polarisations. r²SCAN+rVV10 misplaces the f levels of Pa, so the transitions from or to them are unreliable.", "The onsets share the error of HSE06's gap. In our three tests on gaps that end in an empty f level, HSE06 without spin–orbit coupling lay 0 to 1.1 eV above the measured optical gap.", "Coordinates of k are in the reciprocal axes of the conventional cell.", "The remaining notes are on the crystal's structure and ground state.", "Few compounds of Pa have been made, so a missing competing phase is likelier than usual.", "The gap in r²SCAN+rVV10 is typically 20 to 30% too narrow, by our tests.", "With spin–orbit coupling a gap in r²SCAN+rVV10 is usually too narrow, so it needn't be nearer the real one than the gap without."], "caution": "Some of these results are doubtful; see the notes after them.", "values": {"refractive_index_at_long_wavelengths": 2.97, "electronic_permittivity": 8.79, "refractive_index_at_589_nm": 3.47, "refractive_index_at_589_nm_by_polarisation": {"across c": 3.62, "along c": 3.14}, "birefringence_at_long_wavelengths": 0.302, "birefringence_at_589_nm": 0.483, "abbe_number": null, "onset_of_direct_absorption_at_1_per_μm_eV": 2.45, "onset_above_band_gap_eV": 0.46, "onset_of_direct_absorption_at_10_per_μm_eV": 2.67, "direct_absorption_at_589_nm_per_μm": 0, "efficiency_of_an_ideal_solar_cell_0.5_μm_thick_by_direct_absorption_percent": 11.0}, "structure": {"cell": {"a": 3.874, "c": 19.922}, "sites": [["Pa", "3a", 0, 0, 0], ["H", "3a", 0, 0, 0.3334], ["Se", "3a", 0, 0, 0.5777], ["Se", "3a", 0, 0, 0.7557]], "relaxed_in": "r²SCAN+rVV10", "starting_structure": "a calculated one from the Alexandria database"}, "ground_state": {"method": "r²SCAN+rVV10", "program": "dft", "energy_above_hull_meV_per_atom": 0, "magnetic_order": "none"}, "notes_on_the_results": {"notes": ["Every transition is moved up by 0.75 eV, which makes the least direct gap 2.35 eV, as in HSE06. The band gap in HSE06 is 1.99 eV, and without phonons nothing is absorbed between the two.", "The transition across r²SCAN+rVV10's least direct gap, at a point near k = (0.26, 0.26, 1.5), is weak: its Kane energy 2|p|²/m is 0.04 eV, as a mean over polarisations (0.01 across c and 0.11 along c). No transition at that point up to 3.0 eV higher has a mean Kane energy of 1 eV.", "Some polarisation reaches 1 per μm at 2.37 eV, and at 2.51 eV all of them do, a spread of 0.14 eV. By axis, it is first reached at 2.51 eV across c and 2.37 eV along c.", "Up to 9 eV, the mean ε₂, smoothed by 0.1 eV, has peaks of 18 at 3.1 eV and 11 at 8.3 eV.", "The mean index rises by 0.8139 from 656 to 486 nm, for an Abbe number of 3.0, which doesn't count, since the crystal absorbs at or near those wavelengths.", "Sunlight (AM1.5G) offers 14.9 mA/cm² above the band gap of 1.99 eV, of which a film 500 nm thick on a mirror, with no reflection at its front, absorbs 7.2 by direct transitions. With only the radiative loss of a perfect absorber with that gap, a film's efficiency would be 11.0%. With so indirect a gap a real film also absorbs with a phonon's help, as silicon does, and could be far more efficient.", "Spin–orbit coupling, which is left out, narrows the least direct gap by 0.25 eV, and may move the onsets by as much. The absorption at 589 nm could then be much stronger."]}, "run_times": {"this_property": ["HSE06 single point with band energies (4 atoms, 196 k-points, bands at 7 k-points): 77 s on 16 vCPUs (Intel Xeon).", "r²SCAN+rVV10 single point with independent-particle optics (4 atoms, 196 k-points, 53 bands, k·p interpolation between the k-points): 29 s on 4 vCPUs (AMD EPYC).", "r²SCAN+rVV10 single point with independent-particle optics (4 atoms, 196 k-points, 1 k-point for the optics, 20 empty bands): 16 s on 4 vCPUs (AMD EPYC).", "Together these used 24 vCPU-minutes."]}}